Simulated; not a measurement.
{"formula": "NH4ScF4", "space_group": "Pnma", "property": "refractive index and optical absorption", "method": {"name": "r²SCAN+rVV10 by independent particles, moved to HSE06's gap, without excitons, local fields, phonons or spin–orbit coupling", "program": "dft", "known_error": "In our tests on 54 crystals with direct gaps over 1.2 eV, it missed the refractive index measured below the gap by 3% on average, while Abbe numbers were about a quarter too high, and absorption near the edge was often only half the measured."}, "notes": ["Local fields would lower the index and the absorption most for light polarised perpendicular to its layers. In our tests on four layered semiconductors, that index less the one within the layers was 0.2 to 0.6 too high, so a large birefringence may be half the real one, and a small one many times too small or of the wrong sign.", "The onsets rest on HSE06's gap, which is too narrow in such halides, and leave out excitons, which lower a real edge and so take back part of that error. In our tests on five, that gap lay from 1.5 eV under the measured edge of absorption to 0.3 above it.", "The remaining notes are on the crystal's structure and ground state.", "The gap in r²SCAN+rVV10 is typically 20 to 30% too narrow, by our tests."], "structure": {"cell": {"a": 13.385, "b": 7.735, "c": 8.004}, "sites": [["N", "4c", 0.0054, 0.25, 0.1234], ["N", "4c", 0.0099, 0.25, 0.6256], ["H", "4c", 0.0511, 0.25, 0.021], ["H", "4c", 0.0537, 0.25, 0.521], ["H", "4c", 0.0496, 0.25, 0.2276], ["H", "4c", 0.0558, 0.25, 0.7279], ["H", "8d", 0.0333, 0.6396, 0.3734], ["H", "8d", 0.0377, 0.6395, 0.8772], ["Sc", "8d", 0.2489, 0.5002, 0.3743], ["F", "4c", 0.2841, 0.25, 0.3285], ["F", "4c", 0.2872, 0.25, 0.9201], ["F", "8d", 0.1037, 0.054, 0.3705], ["F", "8d", 0.1062, 0.0551, 0.8786], ["F", "8d", 0.2472, 0.5473, 0.1243]], "relaxed_in": "r²SCAN+rVV10", "starting_structure": "a measured one from the Crystallography Open Database"}, "values": {"refractive_index_at_long_wavelengths": 1.43, "electronic_permittivity": 2.05, "refractive_index_at_589_nm": 1.44, "refractive_index_at_589_nm_by_polarisation": {"along a": 1.45, "along b": 1.44, "along c": 1.42}, "birefringence_at_long_wavelengths": 0.028, "birefringence_at_589_nm": 0.029, "abbe_number": 86, "onset_of_direct_absorption_at_1_per_μm_eV": 9.29, "onset_above_band_gap_eV": 0.49, "onset_of_direct_absorption_at_10_per_μm_eV": 9.4, "direct_absorption_at_589_nm_per_μm": 0, "efficiency_of_an_ideal_solar_cell_0.5_μm_thick_by_direct_absorption_percent": 0.0}, "ground_state": {"method": "r²SCAN+rVV10", "program": "dft", "energy_above_hull_meV_per_atom": 0, "magnetic_order": "none"}, "notes_on_the_results": {"notes": ["Every transition is moved up by 1.80 eV, which makes the least direct gap 8.79 eV, as in HSE06. That is also its band gap.", "The transition across r²SCAN+rVV10's least direct gap, at Γ, is forbidden or nearly so: its Kane energy 2|p|²/m is under 0.01 eV. The first transition at that point whose mean Kane energy is 1 eV or more lies 0.60 eV higher.", "Direct absorption that is under 1 per μm, but can still matter in a thick piece, begins at the least direct gap of 8.79 eV.", "The polarisations' onsets lie close together: their spread, from where one reaches 1 per μm to where all do, is 0.07 eV.", "Up to 16 eV, the mean ε₂, smoothed by 0.1 eV, has peaks of 2.2 at 9.8 eV, 3.0 at 12.7 eV and 1.4 at 14.2 eV."]}, "run_times": {"this_property": ["HSE06 single point with band energies (80 atoms, 8 k-points, bands at 4 k-points): 37 s on 32 vCPUs (AMD EPYC).", "r²SCAN+rVV10 single point with independent-particle optics (80 atoms, 24 k-points, 12-point k-mesh for the optics, 454 bands, k·p interpolation between the k-points): 1.7 min on 16 vCPUs (AMD EPYC).", "r²SCAN+rVV10 single point with independent-particle optics (80 atoms, 24 k-points, 1 k-point for the optics, 192 empty bands): 48 s on 16 vCPUs (AMD EPYC).", "Together these used 59 vCPU-minutes."]}}